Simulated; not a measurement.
{"formula": "YbS2Cl2", "space_group": "P-1", "property": "plasma frequency and Fermi velocity", "method": {"name": "r²SCAN+rVV10", "program": "The DFT code and BoltzTraP2 26.3.1", "known_error": "In our tests on 28 metals, its plasma frequencies missed the measured ones by 13% in the median and were mostly too high, most of all in the magnets Fe and FeSn, at 1.7 and 2.6 times the measured."}, "notes": ["BoltzTraP2 interpolated the bands from 1177 irreducible k-points. The sums over the Fermi surface are at 300 K, without spin–orbit coupling. The plasma frequency is Drude's, unscreened. All electrons are taken to have one mean free path λ, which isn't calculated. Correlations that make electrons heavier are left out.", "These are the figures of the magnetic order that is given, and can change much with that order.", "The remaining notes are on the crystal's structure and ground state.", "r²SCAN binds trivalent Yb too weakly, by about 0.6 eV for each Yb atom beyond its usual error, and divalent YbCl₂ by 0.4, in our tests against measurement. It also puts Yb's filled 4f levels too high, which narrows the gap of a compound of divalent Yb or closes it.", "r²SCAN+rVV10 can give a metal moments that are too large, or that the real one lacks, and can choose the wrong order."], "caution": "Some of these results are doubtful; see the notes after them.", "values": {"plasma_frequency_eV": 1.9, "rms_fermi_velocity_1e5_m_per_s": 1.54, "resistivity_times_mean_free_path_1e-16_ohm_m2": 55.9, "lowest_plasma_frequency_eV": 0.11, "highest_plasma_frequency_eV": 3.29, "resistivity_times_mean_free_path_along_best_axis_1e-16_ohm_m2": 19.7, "resistivity_times_mean_free_path_along_worst_axis_1e-16_ohm_m2": null, "spin_polarisation_of_current_percent": 64}, "structure": {"cell": {"a": 4.308, "b": 6.748, "c": 8.44, "alpha": 88.92, "beta": 83.95, "gamma": 90.03}, "sites": [["Yb", "2i", 0.2264, 0.2495, 0.1027], ["S", "2i", 0.1936, 0.7934, 0.4396], ["S", "2i", 0.208, 0.1967, 0.4369], ["Cl", "2i", 0.281, -0.0017, 0.8483], ["Cl", "2i", 0.2826, 0.5025, 0.8406]], "relaxed_in": "r²SCAN+rVV10", "starting_structure": "a calculated one from the Alexandria database"}, "ground_state": {"method": "r²SCAN+rVV10", "program": "dft", "energy_above_hull_meV_per_atom": 90, "magnetic_order": "ferromagnetic", "kind_of_order_is_decided_in_this_method": false}, "notes_on_the_results": {"notes": ["The plasma frequency is 3.29 eV along a, 0.15 at 12° from the normal to the ac plane and 0.11 at 13° from the normal to the ab plane, with a root mean square of 1.90.", "The resistivity times λ is 19.7 × 10⁻¹⁶ Ω m² along a, 404 at 3° from the normal to the ac plane and 1700 at 4° from the normal to the ab plane, with a harmonic mean of 55.9. A product of over 999 isn't given as a value, since it is only rough, and the k-mesh's noise can make it far too low.", "The mean plasma frequency is 1.72 eV for the majority spin and 0.81 eV for the minority spin, which add in squares. In these sums the two spins have 0.06 and 1.36 states per eV and atom, with root-mean-square velocities of 6.59 and 0.67 × 10⁵ m/s. With one relaxation time, the current's spin polarisation is 64%, in favour of the majority spin.", "A plasma frequency under 0.2 eV may be mostly the k-mesh's noise.", "Its free electrons move almost only along one direction. Such a metal often opens a gap by a Peierls distortion, which needs a larger cell or less symmetry than the relaxation allows.", "The remaining notes are on the crystal's structure and ground state.", "The crystal's relaxation moved far from the starting structure.", "The magnetic order is undecided, since the lowest states are too close to rank with confidence.", "With an open 4f shell on Yb, the crystal may really have a gap: in our tests r²SCAN left none in NaYbS₂, to which HSE06 gave 2.2 eV.", "Spin–orbit coupling takes the ground state's largest spin moment from 0.32 to 0.22 μB."]}, "run_times": {"this_property": ["r²SCAN+rVV10 single point with band energies, 6 runs (10 atoms, 384 k-points, spin-polarised): from 41 s (bands at 589 k-points) to 1.9 min (bands at 320 k-points) on 16 vCPUs, summing to 7.5 min.", "BoltzTraP2, band interpolation and Boltzmann transport, 3 runs (10 atoms, 12 bands): from 5 s (162 irreducible k-points) to 8 s (421 irreducible k-points) on 4 vCPUs (Intel Xeon), summing to 20 s.", "Together these used 2.0 vCPU-hours."]}}